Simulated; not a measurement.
{"formula": "AgTaO3", "space_group": "Cmcm", "property": "spin–orbit splittings at the band edges", "method": {"name": "r²SCAN with spin–orbit coupling", "program": "dft", "known_error": "In our tests on 11 semiconductors with no atom heavier than tellurium, r²SCAN's split-off energies were typically 5% under the measured ones (in Carrier and Wei, arXiv:cond-mat/0403409), while its gaps are usually too narrow, and its spin splittings have had only one test against measurement (Sakano et al., arXiv:1205.3005)."}, "notes": ["The bands, and so the gap, were made self-consistent with spin–orbit coupling, with no atom moved.", "The crystal has an inversion, which with time reversal keeps every level twofold, so no band's spins are split.", "Coordinates of k are in the reciprocal axes of the conventional cell.", "The remaining notes are on the crystal's structure and ground state.", "r²SCAN puts Cu's and Ag's filled d levels too high, so such a compound's gap is typically 0.8 to 1.5 eV too narrow, and can close."], "structure": {"cell": {"a": 7.813, "b": 7.874, "c": 7.878}, "sites": [["Ag", "4c", 0, 0.0039, 0.25], ["Ag", "4c", 0, 0.5056, 0.25], ["Ta", "8d", 0.25, 0.25, 0], ["O", "8e", 0.2136, 0, 0], ["O", "8f", 0, 0.2845, 0.0337], ["O", "8g", 0.216, 0.7445, 0.25]], "relaxed_in": "r²SCAN", "starting_structure": "a calculated one from the Open Quantum Materials Database"}, "values": {"r²SCAN_gap_without_the_coupling_eV": 2.16, "r²SCAN_gap_with_the_coupling_eV": 2.08, "valence_top_at": "zone-boundary point k = (0, 1, 0)", "conduction_bottom_at": "zone-boundary point k = (0, 1, 0)", "valence_spin_splitting_meV": 0, "valence_spin_splitting_coefficient_α_eV_Å": 0, "conduction_spin_splitting_meV": 0, "conduction_spin_splitting_coefficient_α_eV_Å": 0}, "ground_state": {"method": "r²SCAN", "program": "dft", "energy_above_hull_meV_per_atom": 0, "magnetic_order": "none"}, "notes_on_the_results": {"notes": ["Without the coupling, the valence edge at the zone-boundary point k = (0, 1, 0) has three levels within 121 meV. With it, the second pair of levels there lies 43 meV lower than the first, and the third 158 meV lower. The closest fit to one threefold level has a split-off energy of 97 meV. That doesn't count as a value, since without the coupling another level lies only 42 meV beyond them, and may be among those pairs.", "Without the coupling, the conduction edge isn't a threefold level that lies clear of the other bands, so it gets no split-off energy."]}, "run_times": {"this_property": ["r²SCAN+SOC single point with band energies (20 atoms, 32 k-points, with a search for the band edges over many further k-points): 16 s on 16 vCPUs (AMD EPYC)."]}}